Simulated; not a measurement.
{"formula": "Tl2UBr2Cl4", "space_group": "C2/m", "property": "magnetic ordering temperature, exchange couplings and magnons", "method": {"name": "r²SCAN+U (U = 1 eV on uranium) fit to collinear orders' energies, with a classical Monte Carlo", "program": "The DFT code and UppASD 6.0.2", "known_error": "Our tests had too few crystals with such spins to give its error."}, "notes": ["These values belong to the calculated collinear order, which may well not be the real one, and another order would have others.", "The couplings are from the energies of collinear orders, with the relaxed crystal held. 14 runs were made, in cells of up to 36 atoms. The k-meshes have 10 to 24 points.", "The Curie–Weiss temperature is much rougher than an ordering temperature, and can have the wrong sign where couplings compete.", "With the same couplings, quantum spins S would have mean-field and Curie–Weiss temperatures (S + 1)/S times as large as these classical ones.", "With a U the couplings and magnons may still be too strong. Classical spins order too low, which can hide that in the temperature.", "The remaining notes are on the crystal's structure and ground state.", "The ground state's moments on uranium are the spins alone, without the orbital moments that spin–orbit coupling brings. The real moments on uranium, and their order, may be quite different, or they may vanish.", "In our tests on UO₂, CeO₂ and CeF₃, the gap in r²SCAN+U was about 1 to 3 eV too narrow (against the measured gaps in Chen and Kaltsoyannis, J. Phys. Chem. C 126, 11426, 2022; Lukens et al., Chemical Science, 2023; and Itoh et al., Journal of Luminescence, 2009).", "With spin–orbit coupling a gap in r²SCAN+U is usually too narrow, so it needn't be nearer the real one than the gap without.", "r²SCAN+U can choose the wrong magnetic order, or give one to a crystal that really has none."], "caution": "The crystal's structure or ground state is in some doubt; see the notes after the results.", "values": {"curie_temperature_K": null}, "structure": {"cell": {"a": 13.371, "b": 7.236, "c": 7.534, "beta": 124.89}, "sites": [["Tl", "4i", 0.2413, 0, 0.769], ["U", "2a", 0, 0, 0], ["Br", "4i", 0.2507, 0, 0.3383], ["Cl", "8j", 0.0455, 0.251, 0.8054]], "relaxed_in": "r²SCAN+U (U = 1 eV on uranium)", "starting_structure": "a calculated one from the Alexandria database"}, "ground_state": {"method": "r²SCAN+U", "program": "dft", "energy_above_hull_meV_per_atom": 8, "magnetic_order": "ferromagnetic", "kind_of_order_is_decided_in_this_method": false}, "notes_on_the_results": {"notes": ["Because of the f moments of U, none of the figures below is given as a value.", "They are fitted to E = −Σ J e·e over pairs of unit vectors, so a positive J favours parallel spins. There are 4 couplings, out to 7.6 Å, which take in those of longer bonds. Of the couplings, 1 is too small to tell from none, and taken as none. The fit misses the energies by 0.00 meV per spin, where those energies span 0.17 meV per spin. The spins are U 2.0 μB, by the orders' net moments. Spin–orbit coupling is left out, and the functional describes the f moments of U badly, so what follows may be far from the truth.", "The chief couplings in meV, each with the first atom's number of such neighbours: U–U −0.02 (2 at 7.24 Å), +0.01 (4 at 7.54 Å), +0.04 (4 at 7.60 Å).", "All of one atom's couplings add up to: U +0.14 meV.", "In the model this order is stable against every small turn, so no spiral, canting or other order lies lower.", "In a classical Monte Carlo (UppASD) it orders at 0.33 K, against 0.53 K in mean field. The Curie–Weiss temperature is +0.53 K for these classical spins.", "Magnons, by UppASD's linear spin-wave theory without anisotropy: their band is 0.34 meV wide, and the stiffness D of ħω = Dq² is 0.74 meV Å², the geometric mean of three principal values that run from 0.28 to 3.3. That is an exchange stiffness A of 0.00 pJ/m.", "The remaining notes are on the crystal's structure and ground state.", "The crystal's relaxation moved far from the starting structure.", "The magnetic order is undecided, since the lowest states are too close to rank with confidence. The spins lie 7.2 Å or more apart and hardly couple, so they would be paramagnetic at all but the lowest temperatures.", "The gap depends on the order: in r²SCAN+U and on the same k-points, another state, with opposed spins and no net moment, has a gap that is 0.07 eV wider."]}, "run_times": {"this_property": ["r²SCAN+U single point, 12 runs (spin-polarised): from 12 s (18 atoms, 24 k-points) to 2.9 min (36 atoms, 12 k-points) on 16 vCPUs, summing to 12 min.", "r²SCAN+U single point, 2 runs (18 atoms, 18 k-points, spin-polarised): 75 s to 1.7 min each on 4 vCPUs (Intel Xeon).", "UppASD, classical Heisenberg Monte Carlo temperature scan with the model's ground state and spin waves (1 spin and 5 couplings per cell, supercells of some thousands of spins): 16 s on 16 vCPUs (AMD EPYC).", "Together these used 3.4 vCPU-hours."]}}